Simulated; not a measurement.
{"material": "amorphous Ba₄₀Hf₃₀Zr₃₀ oxide", "nominal_atomic_percent": {"Ba": 15.38, "Hf": 11.54, "O": 61.54, "Zr": 11.54}, "how_its_cells_were_made": "The learned potential PET-MAD-S 1.6 cooled 6 melts of about 104 atoms (starting temperature 4300 to 4500 K) at 95 to 99 K/ps, with its pressure corrected to DFT's, to 45% of their starting temperature, and then to 300 K in a few ps. VASP, in r²SCAN+rVV10 without spin, then relaxed each glass's atoms and volume at 0 K. Springs kept the hot anions from pairing. So fast a quench leaves more disorder than a real glass has, and the composition may really crystallise or unmix.", "cell": "Number 4 of 6. One cell's values scatter about the glass's.", "atoms_in_the_cell": {"Ba": 16, "Hf": 12, "O": 64, "Zr": 12}, "structure": {"method": "A learned potential's quench, last relaxed in r²SCAN+rVV10 by our DFT code.", "cubic_cell_side_angstrom": 11.957, "positions_angstrom": {"Ba": [[2.22, 3.3, 5.15], [1.7, 9.37, 9.21], [9.26, 10.92, 9.04], [3.25, 3.27, 0.27], [10.51, 4.12, 10.84], [5.62, 8.47, 3.58], [1.97, 5.18, 8.58], [1.21, 0.32, 11.39], [11.91, 4.29, 2.09], [4.31, 0.07, 2.96], [4.99, 7.87, 10.58], [7.23, 2.24, 2.63], [8.95, 10.58, 3.57], [5.89, 4.67, 5.22], [9.18, 6.46, 3.13], [0.78, 8.88, 2.95]], "Hf": [[10.0, 0.86, 0.65], [2.8, 7.2, 5.58], [8.46, 2.33, 8.0], [5.16, 2.85, 8.5], [3.12, 6.06, 2.42], [10.12, 1.97, 4.51], [4.44, 10.34, 6.78], [11.64, 1.8, 7.85], [6.67, 1.98, 11.37], [8.31, 7.15, 11.72], [6.43, 0.95, 5.92], [7.17, 5.22, 9.12]], "O": [[5.31, 1.95, 4.58], [1.26, 4.73, 11.54], [6.95, 0.03, 10.49], [1.28, 1.26, 6.48], [9.71, 1.4, 2.61], [2.56, 7.23, 10.28], [7.2, 7.11, 1.52], [4.84, 10.45, 11.45], [5.98, 0.81, 0.88], [0.83, 6.72, 4.97], [10.06, 1.97, 9.16], [11.19, 6.14, 7.79], [6.73, 5.97, 11.05], [4.08, 5.95, 0.7], [5.93, 3.53, 0.52], [6.81, 6.3, 7.43], [6.36, 10.46, 2.34], [11.07, 0.16, 4.7], [9.98, 2.36, 6.57], [2.51, 4.23, 2.71], [8.12, 1.18, 4.84], [9.82, 6.63, 5.79], [6.51, 2.8, 7.0], [11.46, 8.83, 8.21], [4.27, 8.57, 5.99], [3.05, 7.74, 3.62], [7.76, 8.36, 4.87], [7.25, 3.14, 9.56], [8.84, 6.21, 9.79], [2.22, 1.09, 1.75], [8.84, 8.55, 8.01], [11.57, 2.09, 0.58], [4.79, 0.55, 7.64], [5.63, 11.1, 5.38], [0.14, 3.73, 7.13], [3.35, 2.86, 7.7], [7.2, 8.94, 11.52], [7.76, 0.56, 7.55], [0.13, 2.39, 3.8], [7.29, 4.66, 2.87], [11.56, 11.31, 1.71], [3.47, 5.45, 5.91], [1.68, 11.42, 4.06], [11.77, 9.42, 5.4], [2.97, 11.71, 9.59], [10.75, 11.49, 11.15], [11.66, 6.54, 10.38], [1.75, 7.63, 7.25], [4.87, 1.79, 10.2], [8.59, 2.11, 0.01], [9.6, 5.88, 0.62], [8.76, 4.42, 7.74], [0.56, 8.95, 11.93], [5.03, 5.91, 3.13], [1.28, 6.67, 1.71], [5.07, 9.88, 8.6], [9.75, 8.56, 10.92], [11.45, 11.75, 7.59], [8.81, 11.08, 0.94], [10.21, 8.77, 2.07], [1.18, 1.8, 9.17], [10.08, 4.07, 4.56], [2.51, 10.92, 6.92], [5.14, 4.73, 9.0]], "Zr": [[10.38, 4.63, 6.52], [2.66, 0.94, 7.96], [6.81, 10.71, 0.43], [10.68, 9.72, 0.39], [1.21, 6.77, 11.63], [10.37, 7.5, 9.25], [0.52, 11.25, 5.88], [8.16, 7.51, 6.56], [0.62, 0.66, 2.84], [6.12, 5.42, 1.42], [11.79, 7.67, 6.46], [5.03, 11.52, 9.83]]}}, "density": {"method": "The volume that VASP's r²SCAN+rVV10 gave after the learned potential's quench.", "known_error": "It was 4% from the measured density (root mean square) in 45 oxide glasses and dense films.", "g_per_cm3": 6.27}, "thermal_conductivity": {"method": "Calculated by the harmonic theory of Allen and Feldman, in r²SCAN+rVV10 without spin, by our plane-wave PAW DFT code. That relaxed the cell's atoms again at its volume, to 0.003 eV/Å, and found its force constants by perturbation theory, at 500 eV and Γ. They were interpolated to 4×4×4 wavevectors, with the long-ranged forces of the Born charges. A mode's diffusivity sums its couplings to the others by the heat flux, and we gave that sum's delta function a Gaussian's standard deviation of 0.88 meV, which is four spacings of the lower half of the modes. The modes have Bose–Einstein statistics, and the structure is frozen at every temperature. Anharmonicity, the long free paths of sound waves, any electrons' heat and a film's interfaces are left out.", "known_error": "It usually reads low, and it failed its check on films. For about 55 bulk oxide glasses at room temperature, it gave a median 0.8 of the measured value, and 0.65 to 1.1 for eight in ten. About a quarter of those were measured as diffusivities, which we multiplied by our own heat capacities. For 19 oxide and nitride films the median was 0.8 too, but that range was 0.5 to 1.6, and it predicted the changes between one laboratory's films no better than assuming none. In–Zn and In–Ga–Zn oxides read 0.45 to 0.75, and no oxide of Hf or Zr could be checked. Other temperatures are nearly unchecked, and the cold values can be much lower still, as Si₃N₄'s was at 100 K.", "at_300_k_w_per_m_k": 0.569, "along_x_y_and_z_at_300_k_w_per_m_k": [0.559, 0.571, 0.578], "by_temperature_w_per_m_k": {"100 K": 0.314, "150 K": 0.412, "200 K": 0.484, "250 K": 0.534, "300 K": 0.569, "400 K": 0.612, "500 K": 0.635, "600 K": 0.649}}, "dielectric_response": {"method": "Perturbation theory in r²SCAN+rVV10 by our DFT code, on a shifted 2×2×2 mesh, with the ions' part from the harmonic modes at Γ. One soft mode can dominate that part in a cell.", "known_error": "These weren't themselves checked against measurements. In 356 oxide cells both constants were a median 2% above those of a method in VASP, whose static constant erred by about 25% against measured oxides. That one was 1.6 to 1.8 times too high for five of nine films with much La or Zr, and only 0.4 to 0.6 of the four highest measured constants, those of Nb₂O₅, SrTa₂O₆, LaLuO₃ and a bismuth borate.", "electronic_dielectric_constant": 3.76, "static_dielectric_constant": 16.8, "mean_born_charges_e": {"Ba": 2.75, "Hf": 4.53, "O": -2.4, "Zr": 4.59}}, "run_times": ["r²SCAN+rVV10 relaxation, perturbation theory with a field and Allen–Feldman sums in our DFT code (104 atoms): 1,037 s on 16 vCPUs (AMD EPYC)."]}